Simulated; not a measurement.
{"formula": "BaLa2ZnS5", "space_group": "I4/mcm", "property": "refractive index and optical absorption", "method": {"name": "r²SCAN by independent particles, moved to HSE06's gap, without excitons, local fields, phonons or spin–orbit coupling", "program": "dft", "known_error": "In our tests on 54 crystals with direct gaps over 1.2 eV, it missed the refractive index measured below the gap by 3% on average, while Abbe numbers were about a quarter too high, and absorption near the edge was often only half the measured."}, "notes": ["r²SCAN misplaces the f levels of La, so the transitions from or to them are unreliable.", "The onsets share the error of HSE06's gap. In our tests on 150 semiconductors to which it gave 1 to 4 eV, HSE06 missed the measured gap by 0.3 eV on average, and was up to about 1 eV too narrow in ionic ones.", "Coordinates of k are in the reciprocal axes of the conventional cell.", "The remaining notes are on the crystal's structure and ground state.", "The gap in r²SCAN is typically 20 to 30% too narrow, by our tests."], "values": {"refractive_index_at_long_wavelengths": 2.48, "electronic_permittivity": 6.13, "refractive_index_at_589_nm": 2.62, "refractive_index_at_589_nm_by_polarisation": {"across c": 2.64, "along c": 2.6}, "birefringence_at_long_wavelengths": 0.029, "birefringence_at_589_nm": 0.042, "abbe_number": null, "onset_of_direct_absorption_at_1_per_μm_eV": 3.15, "onset_above_band_gap_eV": 0.82, "onset_of_direct_absorption_at_10_per_μm_eV": 3.58, "direct_absorption_at_589_nm_per_μm": 0, "efficiency_of_an_ideal_solar_cell_0.5_μm_thick_by_direct_absorption_percent": 4.6}, "structure": {"cell": {"a": 8.008, "c": 13.677}, "sites": [["Ba", "4a", 0, 0, 0.25], ["La", "8h", 0.1633, 0.6633, 0], ["Zn", "4b", 0, 0.5, 0.25], ["S", "4c", 0, 0, 0], ["S", "16l", 0.1495, 0.6495, 0.3633]], "relaxed_in": "r²SCAN", "starting_structure": "a measured one from the Crystallography Open Database"}, "ground_state": {"method": "r²SCAN", "program": "dft", "energy_above_hull_meV_per_atom": 0, "magnetic_order": "none"}, "notes_on_the_results": {"notes": ["Every transition is moved up by 0.47 eV, which makes the least direct gap 2.33 eV, as in HSE06. That is also its band gap.", "The transition across r²SCAN's least direct gap, at the zone-boundary point k = (0, 0, 1), is forbidden or nearly so: its Kane energy 2|p|²/m is under 0.01 eV. The first transition at that point whose mean Kane energy is 1 eV or more lies 1.15 eV higher.", "Direct absorption that is under 1 per μm, but can still matter in a thick piece, begins at the least direct gap of 2.33 eV.", "Some polarisation reaches 1 per μm at 2.84 eV, and at 3.27 eV all of them do, a spread of 0.42 eV. By axis, it is first reached at 2.84 eV across c and 3.27 eV along c.", "Up to 9 eV, the mean ε₂, smoothed, has a peak of 9.9 at 6.1 eV.", "The mean index rises by 0.1311 from 656 to 486 nm, for an Abbe number of 12.4, which doesn't count, since the crystal absorbs at or near those wavelengths.", "Sunlight (AM1.5G) offers 8.5 mA/cm² above the band gap of 2.33 eV, of which a film 500 nm thick on a mirror, with no reflection at its front, absorbs 2.5. With only the radiative loss of a perfect absorber with that gap, a film's efficiency would be 4.6%."]}, "run_times": {"this_property": ["HSE06 single point with band energies (18 atoms, 3×3×3 k-mesh, bands at 1 k-point): 68 s on 16 vCPUs (AMD EPYC).", "r²SCAN single point with independent-particle optics, 2 runs (18 atoms, 36 k-points): 13 s (1 k-point for the optics, 90 empty bands) and 4.6 min (139 empty bands) on 4 vCPUs (AMD EPYC).", "Together these used 37 vCPU-minutes."]}}